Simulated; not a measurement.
{"fragment": "tmm", "formula": "C4H6", "abbreviations": {"tmm": "trimethylenemethane, C4H6"}, "face": "tetragonal MoSi₂(112)", "about": "Part of a network of reactions for the thermal atomic layer deposition of MoSi2 on itself. The slab was cut from the crystal at rev-vdW-DF2's lattice (a = 3.215, c = 7.867 Å), and is 8.3 Å thick, with its lowest 57% of atoms held and Si outermost. In rev-vdW-DF2 it had the lowest surface energy of 19 endings of 9 low-index faces that aren't polar, each in its smallest cell, at chemical potentials midway between those of the film's equilibria with its two neighbouring solids. In rev-vdW-DF2's tests of this slab with Cl, CO and an adatom, a finer k-mesh than the energies' moved an energy of adsorption by up to 0.02 eV (1.8%), a wider cell (where the site was the same) by 0.03 eV (2.3%), and more held layers by 0.09 eV (7.4%), where the percentages are of those energies' mean size. Its outer atoms shift off their symmetric places, in patterns that lie within 0.02 eV a cell of one another. The film is taken to be this form of the crystal, though it may grow in another, or be amorphous.", "method": "Plane-wave PAW DFT. rev-vdW-DF2 made the structures and vibrations, from starts that learned potentials proposed, and r²SCAN+rVV10, optB88-vdW and RPBE are single points on those structures. optB88-vdW is close kin to rev-vdW-DF2, so their agreement shows little, and RPBE has no dispersion, so it binds large fragments too weakly. A star marks what is adsorbed. Each fragment is alone in its cell on a clean face, where a film that grows is crowded and rough. Energies are electronic, with no zero-point energy unless they say so. The slab is Mo24Si60, with its lowest 48 atoms held, in a cell of 1.24 nm² by 25 Å, with a dipole correction. Its k-mesh is 2×2 shifted for structures and 3×3 for energies, which are extrapolated from a Gaussian smearing of 0.2 eV. Each energy had a search for lower electronic states. rev-vdW-DF2's also tested for a magnet, and the other methods have spin only where it found one. Free molecules and solids were relaxed in rev-vdW-DF2 too, in cells and meshes of their own, and each method has one cutoff for them and the slab. Atoms count as bonded within 1.22 times the sum of their covalent radii plus 0.1 Å, and hollows of different stacking aren't told apart. Wavenumbers are with the slab held still, so by the reduced mass the stretch of a bond to one of its atoms is too low, by up to about half where that atom is much the lighter.", "search": "The learned potential PET-MAD relaxed 56 starts, which were made by docking it at random sites. It then tried 32 changes to the lowest. Another learned potential relaxed 96 more starts. DFT relaxed 5 of the proposed structures.", "known_errors": ["Against 9 binding energies of H, O and small molecules on Ru, Rh and Ir, derived from measurements, the mean absolute error was 0.33 eV (29% of the mean size) in rev-vdW-DF2, 0.49 (43%) in r²SCAN+rVV10, 0.33 (29%) in optB88-vdW and 0.29 (25%) in RPBE. In rev-vdW-DF2, all of them were too strong. RPBE's error is mostly that of NH₃ and two alkanes, which it binds too weakly or not at all. In rev-vdW-DF2, 7 differences between them of over 0.2 eV (0.61 on average) were 25% off, and 100% had the right sign. So rev-vdW-DF2 missed our pass mark (0.2 eV and 25%, with differences under 50% off and 85% right in sign). Trends between faces are barely tested. No measured case had a halogen, a precursor or a large ligand, or was on Mo or a compound.", "A random 75 early fragments were searched again, about three times as hard and from another seed. In rev-vdW-DF2 that found a state over 0.1 eV lower (3% of a mean formation energy) in 6 of them, by at most 0.8 eV. The larger ones among them had had about 50 to 65 starts on PET-MAD, where later ones have 112."], "formation_energy_eV": {"reaction": "4 CH4(g) → tmm* + 5 H2(g)", "rev-vdW-DF2": 2.74, "r²SCAN+rVV10": 3.13, "optB88-vdW": 2.67, "RPBE": 3.95, "range": "1.28 eV, 41% of their mean size (0.46 eV without RPBE)", "signs": "agree"}, "in_rev-vdW-DF2": {"bonded": "C to 1 Si (×2)", "bonds_to_the_slab_Å": {"C1–Si(s)": [1.97], "C8–Si(s)": [1.97]}, "own_bonds_Å": {"C1–C4": 1.5, "C4–C5": 1.36, "C4–C8": 1.5}, "bader_charge_e": -1.12, "bader_charges_e": {"C1": -0.57, "C4": -0.03, "C5": -0.09, "C8": -0.58}, "work_function_eV": {"clean": 4.58, "with_it": 4.27}, "largest_move_of_a_slab_atom_Å": 0.6, "poses_and_their_eV_above_it_on_the_structures_mesh": [["C to 1 Si (×2)", 0.0], ["C to 1 Si (×2)", 0.03], ["C to 1 Si (×3)", 0.03], ["C to 1 Si (×3)", 0.49]], "structure_Å": "C1 0.00 0.00 2.04; H2 0.80 0.69 2.34; H3 -0.90 0.22 2.64; C4 0.40 -1.44 2.19; C5 -0.56 -2.39 2.31; H6 -1.62 -2.13 2.38; H7 -0.30 -3.45 2.37; C8 1.83 -1.84 2.04; H9 2.06 -2.74 2.62; H10 2.53 -1.04 2.33; Si(s) -0.41 0.42 0.17; Si(s) 2.24 -2.25 0.16"}, "run_times": ["a search for a fragment's poses with the learned potential PET-MAD (94 atoms): 230 s on 16 vCPUs (AMD EPYC).", "relaxations with a learned potential, and not DFT (94 atoms): 15 s on one shared H100.", "rev-vdW-DF2 relaxation of a slab, 6 runs (84 to 94 atoms): 23 to 176 s each on 16 vCPUs (AMD EPYC, Intel Xeon).", "rev-vdW-DF2 single point on a slab, with a search for lower electronic states, 3 runs (84 to 94 atoms): 16 to 186 s each on 16 vCPUs (AMD EPYC).", "r²SCAN+rVV10 single point on a slab, with a search for lower electronic states, 2 runs (84 to 94 atoms): 92 to 96 s each on 16 vCPUs (AMD EPYC).", "optB88-vdW single point on a slab, with a search for lower electronic states, 2 runs (84 to 94 atoms): 29 to 55 s each on 16 vCPUs (AMD EPYC, Intel Xeon).", "RPBE single point on a slab, with a search for lower electronic states, 2 runs (84 to 94 atoms): 41 s each on 16 vCPUs (AMD EPYC, Intel Xeon).", "rev-vdW-DF2 force constants of an adsorbate by finite differences in the DFT code, 2 runs (94 atoms): 397 to 907 s each on 16 vCPUs (AMD EPYC, Intel Xeon)."]}